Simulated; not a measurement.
{"formula": "Ba2PtGe", "space_group": "R3m", "property": "optical response and colour of a metal", "method": {"name": "r²SCAN+rVV10", "program": "dft", "known_error": "In our tests on 21 metals, its reflectance near 633 nm missed the measured one by 4 percentage points in the median, but by 19 to 28 in copper, TiN and AuAl₂, and in an earlier test by 38 in VN."}, "notes": ["The spectrum is that of independent particles, without local fields or spin–orbit coupling. The free electrons' damping isn't calculated, but taken as 0.1 eV. The transitions between bands are smeared by 0.1 eV, and their lifetimes, which would smooth peaks and dips, are left out.", "A reflectance is a flat surface's at normal incidence, and the colour is that of its mirror reflection in daylight. They and ε are means over polarisations. The film is free-standing and has that mean ε, and the sunlight is AM1.5G. The sphere is far smaller than the wavelength, and a value for a range is a mean over photon energy. The dip is the lowest clear local minimum from 390 to 750 nm, and its place is only rough.", "Local fields would change ε most for light polarised perpendicular to its layers.", "The lowest plasmon is taken as the first energy at which ε₁ rises through zero with an ε₂ under 2, or under 5 if that zero is sharp. The strongest peak of energy loss can lie far higher. Over 8 eV ε₁ often grazes zero, so the plasmon can be many eV wide, and another zero could have counted. Its energy hasn't been tested against measurement."], "values": {"unscreened_plasma_energy_of_free_electrons_eV": 2.4, "least_unscreened_plasma_energy_over_polarisations_eV": 1.19, "polarisation_of_plasmon_and_onset": "across c", "lowest_plasmon_eV": 9.21, "interband_onset_eV": null, "reflectance_percent": {"450 nm": 33, "550 nm": 42, "633 nm": 57, "650 nm": 58}, "permittivity_at_633_nm": {"ε1": -6.0, "ε2": 7.5}, "dip_in_reflectance": {"wavelength_nm": 410, "reflectance_percent": 23}, "interband_ε2": {"0.5 eV": 34, "0.75 eV": 22, "1 eV": 27, "1.25 eV": 25, "1.5 eV": 18, "2 eV": 6.7, "3 eV": 3.7, "5 eV": 4.3}, "plasmonic_quality_−ε1/ε2_at_633_nm": 0.8, "colour_CIELAB": {"L*": 73, "a*": 8, "b*": 13, "C*": 15}, "sunlight_absorbed_by_an_opaque_piece_percent": 50, "daylight_through_a_10_nm_film_percent": 57, "width_of_hyperbolic_range_eV": 0.0, "absorption_of_a_small_sphere_in_water_um2_per_um3": {"400 to 700 nm": 35, "700 to 1350 nm": 6.2}, "mean_interband_ε2_from_800_to_2500_nm": 25}, "structure": {"cell": {"a": 4.469, "c": 26.478}, "sites": [["Ba", "3a", 0, 0, 0], ["Ba", "3a", 0, 0, 0.1579], ["Pt", "3a", 0, 0, 0.4123], ["Ge", "3a", 0, 0, 0.7456]], "relaxed_in": "r²SCAN+rVV10", "starting_structure": "a calculated one from the Alexandria database"}, "ground_state": {"method": "r²SCAN+rVV10", "program": "dft", "energy_above_hull_meV_per_atom": 87, "magnetic_order": "none"}, "notes_on_the_results": {"notes": ["The free electrons' plasma energy is 2.40 eV (2.8 across c and 1.2 along c). The plasmon is given for light polarised across c, where the crystal conducts best. That polarisation's ε₁ first rises through zero at 0.73 eV, but with an ε₂ of 28 that is too damped to count as a plasmon. The lowest zero that is sharp, or has little loss, is the plasmon at 9.21 eV.", "Up to 8 eV, the mean ε₂ of the transitions between bands has local peaks of 35 at 0.5 eV, 32 at 1.1 eV and 7.7 at 3.9 eV. For light polarised across c, the ε₂ of the transitions between bands is already over 1 at 0.3 eV, the lowest energy that is looked at, so no onset is given. A clear window, in which it stays under 1 just above the plasmon, is looked for only where the plasmon lies under 5 eV.", "At 633 nm, by axis, ε is −8.5 + 8.0i across c and −0.98 + 6.5i along c. Depending on the polarisation, it reflects 67% across c and 39% along c, a contrast of 28 points.", "Between 0.5 and 5 eV, a small sphere of it in water absorbs with its most prominent peak at 2.71 eV, where its cross-section for each volume is 48 μm² per μm³ and ε is −2.0 + 4.1i for the polarisation that absorbs most. By 5 eV that cross-section has risen further, to 79. The sphere's plasmon needs ε₁ near −3.5 and a small ε₂.", "From 2.07 eV to 2.99 eV, ε₁ is negative for one polarisation and positive for another, and that is the widest of several such stretches. But to count as hyperbolic it has to be larger in size than ε₂ in both, and no such range is 0.05 eV wide. Within that stretch it comes nearest at 2.31 eV, where ε is −3.3 + 5.6i across c and 2.4 + 4.0i along c."]}, "run_times": {"this_property": ["r²SCAN+rVV10 single point with independent-particle optics (4 atoms, 400 k-points, 83 bands, k·p interpolation between the k-points): 57 s on 4 vCPUs (AMD EPYC)."]}}